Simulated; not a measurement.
{"formula": "Ag2BiGeS4", "space_group": "Pmn2_1", "property": "relaxed structure and formation energy", "method": {"name": "r²SCAN+rVV10", "program": "dft"}, "notes": ["The values with spin–orbit coupling rest on a further run, with no atom moved. All the others leave it out.", "The hull is built from a list of measured and predicted phases of these elements, in the same method. Most of those were relaxed by a learned potential and then loosely by DFT, which in a few left the potential's cell as it was.", "In our tests the cohesive energies of 22 transition metals missed by 0.4 eV per atom on average, and a compound carries its elements' errors in proportion.", "Without spin–orbit coupling, which lowers free atoms of Tl, Pb, Bi and Po, the cohesive energy is too high.", "The states at the Fermi level are averaged over about 0.1 eV.", "A label such as S1 counts that element's sites, in the structure's order.", "Our list of phases has no other structure of this formula, so none was compared."], "caution": "Some of these results are doubtful; see the notes after them.", "structure": {"cell": {"a": 9.019, "b": 6.349, "c": 6.478}, "sites": [["Ag", "4b", 0.2393, 0.1286, 0], ["Bi", "2a", 0, 0.6831, -0.0205], ["Ge", "2a", 0, 0.3692, 0.4644], ["S", "2a", 0, 0.294, 0.1208], ["S", "2a", 0, 0.7177, 0.4866], ["S", "4b", 0.2083, 0.2447, 0.6065]], "relaxed_in": "r²SCAN+rVV10", "before_relaxation": {"source": "a calculated one from the Alexandria database", "space_group": "Pmn2_1", "cell": {"a": 8.902, "b": 6.637, "c": 6.855}, "sites": [["Ag", "4b", 0.2436, 0.1807, 0], ["Bi", "2a", 0, 0.6771, 0.0157], ["Ge", "2a", 0, 0.33, 0.512], ["S", "2a", 0, 0.3108, 0.1693], ["S", "2a", 0, 0.6637, 0.5929], ["S", "4b", 0.2184, 0.1863, 0.6293]]}}, "values": {"formation_energy_eV_per_atom": -0.208, "energy_above_hull_meV_per_atom": 119, "cohesive_energy_eV_per_atom": 3.36, "band_gap_eV": 0.0, "states_at_fermi_level_per_eV_per_atom": 0.17, "unenhanced_sommerfeld_coefficient_mJ_per_K2_per_mol_of_atoms": 0.39, "density_g_per_cm3": 5.6, "volume_Å3_per_atom": 23.18, "magnetic_order": "none", "formation_energy_with_spin_orbit_eV_per_atom": -0.206, "band_gap_with_spin_orbit_eV": 0.0, "states_at_fermi_level_with_spin_orbit_per_eV_per_atom": 0.2, "dimensions_of_bonding": 3, "is_polar": true, "nearest_neighbours_Å": {"Ge–S": 2.22, "Ag–S": 2.51, "Bi–S": 2.63}, "neighbours": {"Ag": "4 S at 2.51 to 2.67 Å [AgS₄, with angles of 88 to 130°]", "Bi": "5 S (3 at 2.63 to 2.79 and 2 at 3.20 to 3.29 Å)", "Ge": "4 S (1 at 2.22, 2 at 2.24 and 1 at 2.28 Å) [GeS₄ tetrahedron, angles 106 to 114°]", "S1": "1 Ge at 2.28 Å, 2 Ag at 2.52 Å and 1 Bi at 2.63 Å", "S2": "1 Ge at 2.22 Å, 2 Ag at 2.55 Å and 2 Bi at 3.20 and 3.29 Å", "S3": "1 Ge at 2.24 Å, 2 Ag at 2.51 and 2.67 Å and 1 Bi at 2.79 Å"}, "shortest_distances_of_other_pairs_Å": {"Ag–Bi": 3.56, "Ag–Ag": 3.63, "Bi–Ge": 3.72, "Ag–Ge": 3.95}, "lowest_mixture_of_other_formulas": [{"formula": "Ag2GeS3", "space_group": "Cc", "share_of_atoms": 0.375, "formation_energy_eV_per_atom": -0.293, "structure_is_from": "our own calculations"}, {"formula": "Bi2S3", "space_group": "Pnma", "share_of_atoms": 0.312, "formation_energy_eV_per_atom": -0.454, "structure_is_from": "the Materials Project"}, {"formula": "GeS2", "space_group": "I-42d", "share_of_atoms": 0.188, "formation_energy_eV_per_atom": -0.399, "structure_is_from": "the Materials Project"}, {"formula": "Ag", "share_of_atoms": 0.125}], "energy_above_that_mixture_meV_per_atom": 119}, "notes_on_the_results": {"notes": ["DFT reaches this structure both by itself and after a learned potential has taken the relaxation's first steps. No distortion of lower symmetry was looked for, except any that an order of spins or orbitals brings, so the crystal may be unstable against one.", "In a separate calculation of its elastic constants at 0 K, a strain lowered the structure's energy, so it came out mechanically unstable. These values are for it undistorted.", "The crystal's relaxation moved far from the starting structure.", "Through its 4 S, Ag shares an edge with 1 Bi, and corners with 4 Ag (Ag–S–Ag 89 to 135°), 3 Bi and 4 Ge. Through its 5 S, Bi shares edges with 2 Ag and 1 Ge, and corners with 6 Ag, 2 Bi (Bi–S–Bi 172°) and 3 Ge. Through its 4 S, Ge shares an edge with 1 Bi, and corners with 8 Ag and 3 Bi.", "The formation energy is relative to fcc Ag, rhombohedral Bi, diamond Ge and orthorhombic S₈.", "No lower state came from starting with parallel or opposed spins.", "Its electrons could fill whole bands, but these overlap the next by at least 1.42 eV."], "on_the_method": {"known_error": "On compounds with a large volume per atom in our tests, it missed measured formation enthalpies by 0.06 eV per atom and volumes by 1.7% on average. Its competing phases and elements may have used any of our builds. Put on one zero, their energies agreed within 0.13 meV per atom in nine of ten, but about one magnetic run in fifty ended in another state."}}, "run_times": {"relaxation_and_ground_state": ["The learned potential PET-MAD, first guess at the structure, which DFT may not use (16 atoms): 13 s on 4 vCPUs (AMD EPYC).", "r²SCAN+rVV10 single point, 3 runs (16 atoms): from 19 s (96 k-points, light settings) to 40 s (24 k-points, spin-polarised) on 4 vCPUs, summing to 94 s.", "r²SCAN+rVV10 single point, 9 runs: from 13 s (16 atoms, 240 k-points) to 40 s (32 atoms, 48 k-points, spin-polarised, light settings) on 16 vCPUs (AMD EPYC), summing to 3.4 min.", "r²SCAN+rVV10 relaxation, 3 runs (16 atoms): from 15 s (36 k-points, 7 steps) to 46 s (96 k-points, 13 steps) on 16 vCPUs (AMD EPYC), summing to 1.7 min.", "r²SCAN+rVV10 single point with band energies (16 atoms, 108 k-points, bands at 116 k-points): 26 s on 16 vCPUs (AMD EPYC).", "r²SCAN+rVV10 single point with density of states (16 atoms, 64 k-points, 512-point k-mesh for the density of states): 18 s on 16 vCPUs (AMD EPYC).", "r²SCAN+rVV10+SOC single point with density of states (16 atoms, 64 k-points, 512-point k-mesh for the density of states): 61 s on 16 vCPUs (AMD EPYC).", "Together these used 1.9 vCPU-hours."]}}